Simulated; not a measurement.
{"formula": "HfTi4S8", "space_group": "R-3m", "property": "magnetic ground state among collinear orders", "method": {"name": "r²SCAN", "program": "dft", "known_error": "On metals with no moment on V to Ni or in an f shell in our tests, it told rightly whether a magnet has a net moment or is an antiferromagnet in 4 of 7, gave moments to 7 of 18 that have no magnetic order, and made weak magnets' moments several times too large. Its competing phases and elements may have used any of our builds. Put on one zero, their energies agreed within 0.13 meV per atom in nine of ten, but about one magnetic run in fifty ended in another state."}, "notes": ["The moments are spins alone, and a site's is that within a sphere whose radius is about 0.4 of its atom's shortest bond.", "A label such as Ti1 counts that element's sites, in the structure's order.", "The values with spin–orbit coupling rest on a further run, with no atom moved and the spins started along c. All the others leave it out.", "The polarisation is averaged over about 0.1 eV."], "caution": "Some of these results are doubtful; see the notes after them.", "values": {"magnetic_order": "ferrimagnetic", "kind_of_order_is_decided_in_this_method": false, "net_moment_μB_per_formula_unit": 0.88, "magnetisation_T": 0.042, "site_moments_μB": {"Ti1": -0.14, "Ti2": 0.26}, "spin_polarisation_at_fermi_level_percent": 29, "with_spin_orbit": {"sizes_of_spin_moments_μB": {"Ti": 0.23}, "net_spin_moment_μB_per_formula_unit": 0.72}, "without_it_on_the_same_k_points": {"sizes_of_spin_moments_μB": {"Ti": 0.23}, "net_spin_moment_μB_per_formula_unit": 0.73}, "list_of_orders": [{"order": "the ground state's order (spins opposed in all of the Ti1–Ti2 pairs at 3.45 Å, none of the Ti2–Ti2 pairs at 3.45 Å and all of the Ti1–Ti2 pairs at 6.23 Å)", "energy_meV_per_magnetic_atom": 0}, {"order": "spins opposed in 2/3 of the Ti2–Ti2 pairs at 3.45 Å", "energy_meV_per_magnetic_atom": 3.8}, {"order": "spins opposed in all of the Ti1–Ti2 pairs at 3.45 Å, none of the Ti2–Ti2 pairs at 3.45 Å and none of the Ti1–Ti2 pairs at 6.23 Å (0.2 μB on only 1/4 of the Ti)", "energy_meV_per_magnetic_atom": 6.2}]}, "structure": {"cell": {"a": 6.898, "c": 17.717}, "sites": [["Hf", "3a", 0, 0, 0], ["Ti", "3b", 0, 0, 0.5], ["Ti", "9d", 0.5, 0, 0.5], ["S", "6c", 0, 0, 0.2442], ["S", "18h", 0.1641, 0.8359, 0.5822]], "relaxed_in": "r²SCAN", "starting_structure": "a calculated one from the Alexandria database"}, "ground_state": {"method": "r²SCAN", "program": "dft", "energy_above_hull_meV_per_atom": 36}, "notes_on_the_results": {"notes": ["By their coarse meshes of k-points, the list's energies can be several meV off.", "The magnetic order is undecided, since the lowest states are too close to rank with confidence. One of them has a net moment of 0.5 μB per formula unit, and the values are for another. Spins are opposed in all of the Ti1–Ti2 pairs at 3.45 Å and in none of the Ti2–Ti2 pairs at 3.45 Å. DFT often gives a metal weak moments that the real one lacks, so this one's may not be real.", "This is the lowest state found from seven collinear starts. The list's distances and energies, per Ti, are from rougher runs with fewer k-points, on the structure relaxed from parallel spins. The list leaves out the state without moments, which lies at +7.2."]}}